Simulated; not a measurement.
{"formula": "Cu9In4", "space_group": "P-43m", "property": "relaxed structure and formation energy", "method": {"name": "r²SCAN", "program": "dft", "known_error": "On alloys and other crystals with few anions or none in our tests, it missed measured formation enthalpies by 0.05 eV per atom and volumes by 1.5% on average. Its competing phases and elements may have used any of our builds. Put on one zero, their energies agreed within 0.13 meV per atom in nine of ten, but about one magnetic run in fifty ended in another state."}, "notes": ["A learned potential took the relaxation's first steps, and DFT finished it. No distortion of lower symmetry was looked for, except any that an order of spins or orbitals brings, so the crystal may be unstable against one.", "The hull is built from a list of measured and predicted phases of these elements, in the same method. Most of those were relaxed by a learned potential and then loosely by DFT, which in a few left the potential's cell as it was.", "In our tests the cohesive energies of 22 transition metals missed by 0.4 eV per atom on average, and a compound carries its elements' errors in proportion.", "The states at the Fermi level are averaged over about 0.1 eV.", "A label such as Cu1 counts that element's sites, in the structure's order.", "The formation energy is relative to fcc Cu and tetragonal In.", "Our list of phases has no other structure of this formula, so none was compared."], "values": {"formation_energy_eV_per_atom": -0.023, "energy_above_hull_meV_per_atom": 16, "cohesive_energy_eV_per_atom": 3.46, "band_gap_eV": 0.0, "states_at_fermi_level_per_eV_per_atom": 0.18, "unenhanced_sommerfeld_coefficient_mJ_per_K2_per_mol_of_atoms": 0.43, "density_g_per_cm3": 9.11, "volume_Å3_per_atom": 14.46, "magnetic_order": "none", "dimensions_of_bonding": 3, "is_polar": false, "nearest_neighbours_Å": {"Cu–Cu": 2.49, "Cu–In": 2.58}, "neighbours": {"Cu1": "9 Cu (3 at 2.51, 3 at 2.60 and 3 at 2.64 Å) and 3 In at 2.76 Å [icosahedron]", "Cu2": "6 Cu (3 at 2.71 and 3 at 2.75 Å) and 6 In (3 at 2.73 and 3 at 2.75 Å) [distorted icosahedron]", "Cu3": "4 In (3 at 2.58 and 1 at 3.11 Å) and 9 Cu (3 at 2.60 and 6 at 2.74 Å)", "Cu4": "9 Cu at 2.49 to 2.75 Å and 4 In at 2.85 Å", "Cu5": "7 Cu (1 at 2.59, 2 at 2.75 and 4 at 2.99 Å) and 6 In (2 at 2.65, 2 at 2.66 and 2 at 2.95 Å)", "Cu6": "6 Cu at 2.49 to 2.99 Å and 5 In (1 at 2.65, 2 at 2.66 and 2 at 2.71 Å)", "In1": "10 Cu (9 at 2.65 to 2.75 and 1 at 3.11 Å)", "In2": "11 Cu at 2.58 to 2.95 Å"}, "shortest_distances_of_other_pairs_Å": {"In–In": 3.42}, "lowest_mixture_of_other_formulas": [{"formula": "Cu7In3", "space_group": "P-1", "share_of_atoms": 0.931, "formation_energy_eV_per_atom": -0.038, "structure_is_from": "the Materials Project"}, {"formula": "Cu10In7", "space_group": "C2/m", "share_of_atoms": 0.069, "formation_energy_eV_per_atom": -0.051, "structure_is_from": "the Materials Project"}], "energy_above_that_mixture_meV_per_atom": 16}, "structure": {"cell": {"a": 9.093}, "sites": [["Cu", "4e", 0.0975, 0.0975, 0.0975], ["Cu", "4e", 0.3343, 0.3343, 0.3343], ["Cu", "4e", 0.8305, 0.8305, 0.8305], ["Cu", "6f", 0.3526, 0, 0], ["Cu", "6g", 0.1425, 0.5, 0.5], ["Cu", "12i", 0.1744, 0.1744, 0.5287], ["In", "4e", 0.6328, 0.6328, 0.6328], ["In", "12i", 0.3081, 0.3081, 0.0361]], "relaxed_in": "r²SCAN", "before_relaxation": {"source": "a calculated one from the Materials Project", "space_group": "P-43m", "cell": {"a": 9.188}, "sites": [["Cu", "4e", 0.098, 0.098, 0.098], ["Cu", "4e", 0.3311, 0.3311, 0.3311], ["Cu", "4e", 0.8303, 0.8303, 0.8303], ["Cu", "6f", 0.3571, 0, 0], ["Cu", "6g", 0.1414, 0.5, 0.5], ["Cu", "12i", 0.1793, 0.1793, 0.5318], ["In", "4e", 0.6269, 0.6269, 0.6269], ["In", "12i", 0.3083, 0.3083, 0.0358]]}}, "notes_on_the_results": {"notes": ["The relaxed crystal is itself among the listed phases, one from the Materials Project, and the Materials Project or the COD lists a sample in its space group.", "No lower state came from starting with parallel spins."]}, "run_times": {"relaxation_and_ground_state": ["The learned potential PET-MAD, first guess at the structure, which DFT may not use (52 atoms): 10 s on 4 vCPUs (Intel Xeon).", "r²SCAN single point, 5 runs (52 atoms): from 11 s (54 k-points, light settings) to 91 s (54 k-points, spin-polarised, light settings) on 16 vCPUs, summing to 2.6 min.", "r²SCAN relaxation (52 atoms, 54 k-points, 4 steps): 25 s on 16 vCPUs (AMD EPYC).", "r²SCAN single point with band energies (52 atoms, 54 k-points, bands at 28 k-points): 35 s on 16 vCPUs (AMD EPYC).", "Together these used 58 vCPU-minutes."]}}